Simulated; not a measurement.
{"material": "amorphous B₄₄Si₂₅Ge₂₃P₈ oxide", "family": "silicate glasses and oxynitrides", "design": {"base": "B", "second": "Si", "second_percent": 25, "third": "P", "third_percent": 8, "fourth": "Ge", "fourth_percent": 23, "nitrogen": 0}, "nominal_atomic_percent": {"B": 15.6, "Ge": 8.16, "O": 64.54, "P": 2.84, "Si": 8.87}, "method": "One cell of this glass, which learned potentials quenched from the melt and DFT then relaxed. One cell's values scatter about the glass's. Springs kept the hot anions from pairing. So fast a quench leaves more disorder than a real glass has, and the composition may really crystallise or unmix. VASP then calculated the cells in r²SCAN+rVV10 at one k-point, without spin. A cell counts as relaxed if no force is over 0.15 eV/Å. A learned potential proposes how the ions follow a strain or a field, and directions in which it slides are pinned. That can leave one cell's modulus a fifth too high. The moduli are Voigt's averages, an upper bound. Neighbours are counted within 1.32 times the cation's usual distance to its three nearest anions, and their means are over the cations. The mean bond length averages each kind of bond's median. The formation energy is from the elements' crystals and molecules, whose runs had their own cutoff and k-meshes, with no correction. The electrons' responses are plain r²SCAN's. The spectrum is of independent electrons on a finer mesh, with the empty bands raised by HSE06's shift. Tauc's line is fitted where α is 30,000 to 200,000 per cm, and no gap is given where it ends well below the cells' lowest transitions. The index is at 633 nm, from ε∞ in a finite field, with that spectrum's dispersion.", "check_against_measurements": {"summary": "Against measurements on dense films and bulk glasses of oxides and oxynitrides, this method's mean error, and its root-mean-square error in a change, were: density 1% low and 5% (45 cases); Young's modulus 18% low and 21% (29 cases); index 1% high and 3% (34 cases); dielectric constant κ 3% low and 37% (76 cases); Tauc gap 13% low and 23% (31 cases, and 1 with no value). Over amorphous materials of all sorts, they were 1% high and 2% for 50 bond lengths, and 1% high and 13% for 53 coordination numbers. No formation energy or thermal conductivity was compared.", "properties": {"density": {"bar": "met", "least_change_taken_as_resolved": "12%"}, "Young's modulus": {"bar": "missed, with an error in a change of 21% (23% among films), against a bar of 11% and 64% for predicting no change", "least_change_taken_as_resolved": "26%"}, "refractive index": {"bar": "missed, with an error in a change of 4.1% among films, against a bar of 3.5% and 19% for predicting no change", "least_change_taken_as_resolved": "7%"}, "dielectric constant κ": {"bar": "missed, with an error in a change of 37% (45% among films), against a bar of 15% and 90% for predicting no change", "least_change_taken_as_resolved": "57%"}, "Tauc gap": {"bar": "missed, with an error in a change of 23%, against a bar of 9% and 39% for predicting no change", "least_change_taken_as_resolved": "26%"}, "mean bond length": {"bar": "missed, with an error in a change of 2.7% among films, against a bar of 2% and 22% for predicting no change", "least_change_taken_as_resolved": "4%"}, "mean coordination number": {"bar": "missed, with an error in a change of 13% (15% among films), against a bar of 10% and 69% for predicting no change", "least_change_taken_as_resolved": "17%"}}}, "atoms_in_the_cell": {"B": 15, "Ge": 8, "O": 64, "P": 3, "Si": 9}, "density_g_per_cm3": 2.528, "youngs_modulus_gpa": 40.721, "mean_coordination": 3.629, "mean_bond_length_angstrom": 1.553, "formation_energy_ev_per_atom": -2.427, "static_dielectric_constant": 4.265, "refractive_index": 1.512, "tauc_gap_ev": 6.053, "bulk_modulus_gpa": 26.3, "shear_modulus_gpa": 16.394, "electronic_dielectric_constant": 2.257, "hse06_gap_between_levels_at_gamma_ev": 5.585, "failures": [], "structure_from_the_learned_potential": {"cubic_cell_side_angstrom": 11.163, "positions_angstrom": {"B": [[4.952, 3.41, 10.393], [10.844, 3.588, 3.352], [2.232, 11.159, 1.07], [6.885, 3.864, 0.608], [10.063, 3.887, 6.739], [8.979, 5.406, 0.909], [7.765, 4.946, 7.672], [6.392, 6.778, 6.652], [2.429, 6.86, 4.833], [0.957, 1.351, 8.944], [2.696, 2.1, 5.717], [4.629, 8.077, 5.36], [6.793, 3.631, 4.312], [8.683, 10.693, 10.976], [0.644, 8.206, 3.748]], "Ge": [[1.071, 9.949, 10.149], [1.288, 5.57, 7.11], [3.544, 1.186, 3.047], [10.736, 8.163, 8.289], [8.742, 5.621, 3.682], [5.316, 2.074, 6.105], [2.46, 7.098, 2.144], [0.473, 4.89, 0.771]], "O": [[3.682, 2.407, 6.63], [3.399, 10.478, 0.819], [10.603, 8.86, 3.802], [8.92, 10.266, 1.085], [1.41, 1.986, 6.155], [7.792, 4.856, 0.566], [10.908, 8.856, 9.883], [5.447, 7.051, 5.741], [6.316, 1.496, 7.397], [7.164, 2.619, 1.106], [1.651, 6.123, 0.898], [9.96, 4.411, 4.005], [7.461, 10.433, 10.351], [4.941, 1.938, 2.324], [1.354, 8.392, 2.575], [6.544, 7.658, 7.789], [7.223, 2.488, 3.678], [7.189, 4.87, 3.872], [8.035, 9.171, 3.372], [3.603, 3.767, 10.252], [8.919, 9.485, 5.741], [0.145, 4.44, 6.504], [9.089, 4.541, 7.348], [6.609, 9.04, 1.254], [10.881, 1.905, 8.855], [7.191, 5.719, 6.593], [1.186, 0.017, 8.905], [7.931, 5.849, 8.921], [9.314, 0.045, 7.697], [6.975, 0.247, 2.364], [8.869, 7.03, 4.683], [2.46, 8.888, 10.128], [7.33, 7.864, 10.154], [10.72, 0.265, 5.463], [5.231, 9.351, 5.255], [11.124, 9.339, 7.084], [9.1, 6.159, 2.047], [3.002, 2.16, 4.368], [1.141, 3.876, 10.622], [5.632, 4.165, 0.118], [5.439, 0.652, 5.043], [10.069, 5.253, 0.088], [5.897, 3.526, 5.325], [9.938, 2.586, 6.295], [6.818, 3.97, 8.097], [8.203, 2.004, 9.152], [2.504, 5.93, 5.977], [2.808, 6.17, 3.557], [5.024, 9.149, 10.375], [3.706, 7.834, 1.138], [9.644, 0.215, 10.322], [0.482, 6.716, 8.168], [1.058, 7.4, 4.748], [2.251, 1.078, 1.897], [1.041, 10.846, 0.479], [3.848, 10.686, 3.613], [2.071, 2.185, 9.115], [3.324, 10.875, 6.121], [5.525, 2.404, 9.691], [8.959, 8.035, 8.222], [0.269, 3.855, 2.141], [0.017, 2.404, 3.934], [2.181, 4.641, 8.425], [3.354, 7.973, 5.027]], "P": [[4.364, 10.642, 5.113], [2.23, 3.653, 9.572], [7.709, 7.323, 8.765]], "Si": [[3.641, 9.046, 0.065], [9.136, 8.61, 4.398], [10.024, 10.397, 6.488], [6.557, 9.157, 10.816], [7.651, 9.981, 2.073], [6.561, 1.789, 2.379], [6.758, 2.473, 8.601], [11.114, 1.834, 5.449], [9.477, 1.053, 8.938]]}}, "structure_relaxed_by_dft": {"cubic_cell_side_angstrom": 11.154, "positions_angstrom": {"B": [[4.944, 3.416, 10.379], [10.828, 3.589, 3.347], [2.211, 0.014, 1.069], [6.882, 3.85, 0.608], [10.064, 3.886, 6.735], [8.976, 5.417, 0.91], [7.777, 4.934, 7.67], [6.401, 6.764, 6.64], [2.439, 6.845, 4.829], [0.96, 1.354, 8.928], [2.687, 2.105, 5.729], [4.641, 8.069, 5.344], [6.774, 3.647, 4.305], [8.692, 10.681, 10.976], [0.646, 8.199, 3.748]], "Ge": [[1.055, 9.955, 10.136], [1.292, 5.555, 7.1], [3.528, 1.189, 3.055], [10.722, 8.142, 8.278], [8.729, 5.623, 3.677], [5.311, 2.073, 6.098], [2.471, 7.095, 2.135], [0.473, 4.897, 0.764]], "O": [[3.681, 2.411, 6.635], [3.383, 10.485, 0.82], [10.595, 8.851, 3.815], [8.916, 10.251, 1.097], [1.402, 1.97, 6.167], [7.806, 4.824, 0.598], [10.885, 8.854, 9.867], [5.464, 7.049, 5.722], [6.318, 1.484, 7.381], [7.139, 2.592, 1.093], [1.66, 6.125, 0.888], [9.936, 4.406, 4.005], [7.465, 10.433, 10.347], [4.933, 1.928, 2.331], [1.354, 8.386, 2.57], [6.539, 7.64, 7.783], [7.206, 2.504, 3.669], [7.166, 4.888, 3.861], [8.023, 9.135, 3.37], [3.592, 3.767, 10.245], [8.894, 9.486, 5.737], [0.159, 4.428, 6.471], [9.111, 4.553, 7.365], [6.601, 9.037, 1.246], [10.873, 1.909, 8.839], [7.209, 5.709, 6.586], [1.188, 0.018, 8.882], [7.911, 5.838, 8.935], [9.315, 0.029, 7.705], [6.978, 0.24, 2.387], [8.876, 7.018, 4.699], [2.441, 8.886, 10.13], [7.313, 7.866, 10.141], [10.714, 0.258, 5.464], [5.24, 9.349, 5.237], [11.109, 9.307, 7.059], [9.097, 6.179, 2.05], [2.991, 2.165, 4.375], [1.138, 3.877, 10.607], [5.634, 4.168, 0.109], [5.434, 0.655, 5.025], [10.067, 5.283, 0.079], [5.884, 3.534, 5.326], [9.924, 2.584, 6.291], [6.831, 3.955, 8.082], [8.19, 1.986, 9.154], [2.52, 5.92, 5.977], [2.818, 6.158, 3.547], [5.013, 9.17, 10.357], [3.719, 7.842, 1.135], [9.655, 0.21, 10.32], [0.479, 6.691, 8.169], [1.064, 7.383, 4.747], [2.233, 1.094, 1.904], [1.02, 10.866, 0.469], [3.833, 10.674, 3.616], [2.072, 2.186, 9.111], [3.344, 10.857, 6.128], [5.51, 2.411, 9.668], [8.945, 8.01, 8.221], [0.252, 3.86, 2.131], [0.015, 2.404, 3.934], [2.184, 4.63, 8.413], [3.362, 7.967, 5.015]], "P": [[4.368, 10.634, 5.106], [2.227, 3.651, 9.564], [7.696, 7.307, 8.765]], "Si": [[3.635, 9.054, 0.063], [9.125, 8.598, 4.404], [10.012, 10.382, 6.485], [6.544, 9.163, 10.799], [7.644, 9.965, 2.083], [6.553, 1.781, 2.38], [6.753, 2.46, 8.592], [11.101, 1.828, 5.445], [9.474, 1.051, 8.938]]}}, "run_times": ["melt and quench on the learned potential PET-MAD-S 1.6 (with VASP's single points, to correct its pressure), 6 runs (96 to 99 atoms): 6,973 to 16,459 s each on 4 vCPUs (AMD EPYC).", "r²SCAN+rVV10 relaxation in VASP, 6 runs (96 to 99 atoms): 536 to 3,771 s each on 16 vCPUs (AMD EPYC).", "r²SCAN response to a field in VASP, 4 runs (96 to 99 atoms): 1,047 to 2,375 s each on 16 vCPUs (AMD EPYC).", "r²SCAN response to a field in VASP (again, by damped steps, as the Born charges had missed their sum rule), 3 runs (96 to 99 atoms): 1,697 to 2,424 s each on 16 vCPUs (AMD EPYC).", "r²SCAN+rVV10 force constants in VASP, 4 runs (96 to 99 atoms): 1,103 to 1,396 s each on 16 vCPUs (AMD EPYC).", "r²SCAN+rVV10 elastic constants in VASP, 6 runs (96 to 99 atoms): 1,886 to 3,614 s each on 16 vCPUs (AMD EPYC, Intel Xeon).", "HSE06 levels in VASP, 4 runs (96 to 99 atoms): 181 to 223 s each on 16 vCPUs (AMD EPYC).", "r²SCAN optical spectrum in VASP, 4 runs (96 to 99 atoms): 541 to 810 s each on 16 vCPUs (AMD EPYC, Intel Xeon)."]}